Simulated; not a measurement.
{"formula": "AlOCl", "space_group": "Pmmn", "property": "relaxed structure and ground state", "method": {"name": "vdW-DF-cx", "program": "VASP 6.6.1", "in_general": "The crystal is relaxed with density functional theory in VASP, a plane-wave PAW code, using vdW-DF-cx, a nonlocal van der Waals functional, with spin. DFT starts from a learned potential's guess (PET-MAD or PET-OMat) where that lies near the starting structure, and from the starting structure too where the guess goes far. A few collinear magnetic orders are tried wherever a moment survives, and the relaxation keeps the starting symmetry unless such an order lowers it. All this is at 0 K, for perfectly ordered crystals, without zero-point energy, spin–orbit coupling or a Hubbard U. VASP gives the energies, forces and stresses, and our own optimiser moves the atoms and the cell, with the stress corrected for the finite cutoff."}, "values": {"volume_Å3_per_atom": 15.16, "density_g_per_cm3": 2.86, "formation_energy_eV_per_atom": -2.524, "band_gap_eV": 5.8, "least_direct_gap_eV": 6.03, "magnetic_order": "none"}, "structure": {"origin_choice": 2, "cell": {"a": 3.151, "b": 3.641, "c": 7.932}, "sites": [["Al", "2a", 0.25, 0.25, 0.1044], ["O", "2b", 0.25, 0.75, 0.0493], ["Cl", "2b", 0.25, 0.75, 0.6839]], "relaxed_in": "vdW-DF-cx", "starting_structure": "a calculated one from the Materials Project", "before_relaxation": {"space_group": "Pmmn", "origin_choice": 2, "cell": {"a": 3.141, "b": 3.619, "c": 7.926}, "sites": [["Al", "2a", 0.25, 0.25, 0.1036], ["O", "2b", 0.25, 0.75, 0.0486], ["Cl", "2b", 0.25, 0.75, 0.6856]]}}, "notes_on_the_results": {"notes": ["Relaxed AlOCl: space group Pmmn, 6 atoms in the primitive cell, 15.16 Å³ per atom, 2.86 g/cm³", "Neighbours: Al has 4 O (2 at 1.87 and 2 at 1.99 Å) and 2 Cl at 2.30 Å [AlO₄Cl₂ octahedron, angles 82 to 105°]. O has 4 Al (2 at 1.87 and 2 at 1.99 Å). Cl has 2 Al at 2.30 Å (86° apart). The shortest Al–Al distance is 2.92 Å.", "The strongest bonds, judged by their lengths, form layers, and the shortest contact between those is Cl–Cl at 3.78 Å.", "Formation energy: −2.524 eV per atom, from fcc Al (space group Fm-3m), O₂ molecules and Cl₂ molecules.", "Magnetism: no moments survive from a start with parallel spins.", "Band gap (vdW-DF-cx): 5.80 eV, indirect, from a point near k = (0.43, 0, 0.5) to Γ. The least direct gap is 6.03 eV, at Γ. Here k is in the reciprocal axes of the conventional cell."]}, "run_times": {"this_calculation": ["VASP, vdW-DF-cx single point (6 atoms, 60 k-points, spin-polarised, light settings): 15 s on 16 vCPUs (AMD EPYC).", "The learned potential PET-OMat, finite-difference Hessian to precondition DFT's relaxation, 2 runs (6 atoms): 7 to 19 s each on 4 vCPUs.", "VASP, vdW-DF-cx relaxation, 2 runs (6 atoms, 3 steps): 46 s (60 k-points) and 86 s (216 k-points) on 16 vCPUs.", "VASP, vdW-DF-cx single point with band energies (6 atoms, 100 k-points, bands at 146 k-points): 46 s on 16 vCPUs (AMD EPYC).", "Together these used 53 vCPU-minutes."]}}